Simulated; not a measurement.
{"series": "Responses to fields and strains: ZnO with n Be on cation sites, in a cell of 48 formula units, as a film at -1% strain", "what_changes": "the number n", "about": "These values are gathered from the members' own records, and the series may have further members that aren't given here. A pair of members is compared in the methods that have both. The methods disagree on it if two put it in opposite orders, each by more than any stated margin, and it's otherwise too close to tell if one is within that margin. Signs are counted likewise. A percentage is null where the mean size is within the margin. Agreement between methods doesn't show that they're right.", "quantities": [{"quantity": "the wurtzite phase's static permittivity along c", "methods_and_checks": ["DFT, for one domain at 0 K, from structures that the learned potential PET-MAD proposed. Each functional has its own relaxations. Against measurements, the static permittivity of stress-free cells in r²SCAN+rVV10 had errors of +12 to +18% (2 values) in ZnO and its alloys."], "members": [{"member": "n = 0 (Zn48O48)", "r²SCAN+rVV10": 9.3, "r²SCAN": 9.43, "PBEsol": 10.65, "LDA": 9.91}, {"member": "n = 4 (Zn44Be4O48)", "r²SCAN+rVV10": 9.22, "r²SCAN": 9.37, "PBEsol": 10.3, "LDA": 9.61}, {"member": "n = 12 (Zn36Be12O48)", "r²SCAN+rVV10": 9.64, "r²SCAN": 10.25, "PBEsol": 10.3, "LDA": 9.52}], "agreement": {"margin": 0.05, "all methods": {"on_each_member's_sign": {"agree": 3, "disagree": 0}, "on_each_pair's_order": {"agree": 1, "disagree": 2}}, "r²SCAN against r²SCAN+rVV10": {"on_each_member's_sign": {"agree": 3, "disagree": 0}, "on_each_pair's_order": {"agree": 3, "disagree": 0}, "mean_difference": 0.297, "mean_absolute_difference_as_percent_of_the_mean_size": 3.2, "mean_absolute_difference_in_changes_between_members_as_percent_of_their_mean_size": 114.3}, "PBEsol against r²SCAN+rVV10": {"on_each_member's_sign": {"agree": 3, "disagree": 0}, "on_each_pair's_order": {"agree": 1, "disagree": 1, "too_close_to_tell": 1}, "mean_difference": 1.03, "mean_absolute_difference_as_percent_of_the_mean_size": 11.0, "mean_absolute_difference_in_changes_between_members_as_percent_of_their_mean_size": 164.3}, "LDA against r²SCAN+rVV10": {"on_each_member's_sign": {"agree": 3, "disagree": 0}, "on_each_pair's_order": {"agree": 1, "disagree": 2}, "mean_difference": 0.293, "mean_absolute_difference_as_percent_of_the_mean_size": 4.0, "mean_absolute_difference_in_changes_between_members_as_percent_of_their_mean_size": 173.8}}}, {"quantity": "the wurtzite phase's e33, in C/m²", "methods_and_checks": ["DFT, for one domain at 0 K, from structures that the learned potential PET-MAD proposed. Each functional has its own relaxations. Against measurements, the constants e of stress-free cells in r²SCAN+rVV10 had errors of +9 to +43% (3 values) in ZnO and its alloys."], "members": [{"member": "n = 0 (Zn48O48)", "r²SCAN+rVV10": 1.21, "r²SCAN": 1.15, "PBEsol": 1.13, "LDA": 1.21}, {"member": "n = 4 (Zn44Be4O48)", "r²SCAN+rVV10": 1.16, "r²SCAN": 1.09, "PBEsol": 1.08, "LDA": 1.16}, {"member": "n = 12 (Zn36Be12O48)", "r²SCAN+rVV10": 0.9, "r²SCAN": 0.65, "PBEsol": 0.87, "LDA": 1.0}], "agreement": {"margin": 0.015, "all methods": {"on_each_member's_sign": {"agree": 3, "disagree": 0}, "on_each_pair's_order": {"agree": 3, "disagree": 0}}, "r²SCAN against r²SCAN+rVV10": {"on_each_member's_sign": {"agree": 3, "disagree": 0}, "on_each_pair's_order": {"agree": 3, "disagree": 0}, "mean_difference": -0.127, "mean_absolute_difference_as_percent_of_the_mean_size": 11.6, "mean_absolute_difference_in_changes_between_members_as_percent_of_their_mean_size": 61.3}, "PBEsol against r²SCAN+rVV10": {"on_each_member's_sign": {"agree": 3, "disagree": 0}, "on_each_pair's_order": {"agree": 3, "disagree": 0}, "mean_difference": -0.0633, "mean_absolute_difference_as_percent_of_the_mean_size": 5.8, "mean_absolute_difference_in_changes_between_members_as_percent_of_their_mean_size": 16.1}, "LDA against r²SCAN+rVV10": {"on_each_member's_sign": {"agree": 3, "disagree": 0}, "on_each_pair's_order": {"agree": 3, "disagree": 0}, "mean_difference": 0.0333, "mean_absolute_difference_as_percent_of_the_mean_size": 3.1, "mean_absolute_difference_in_changes_between_members_as_percent_of_their_mean_size": 32.3}}}, {"quantity": "the wurtzite phase's d33 with its plane clamped, in pm/V", "methods_and_checks": ["DFT, for one domain at 0 K, from structures that the learned potential PET-MAD proposed. Each functional has its own relaxations. Against measurements, the constants d of stress-free cells in r²SCAN+rVV10 had errors of +71 to +122% (2 values) in ZnO and its alloys."], "members": [{"member": "n = 0 (Zn48O48)", "r²SCAN+rVV10": 4.93, "r²SCAN": 4.74, "PBEsol": 4.79, "LDA": 4.63}, {"member": "n = 4 (Zn44Be4O48)", "r²SCAN+rVV10": 4.54, "r²SCAN": 4.34, "PBEsol": 4.4, "LDA": 4.28}, {"member": "n = 12 (Zn36Be12O48)", "r²SCAN+rVV10": 3.39, "r²SCAN": 2.55, "PBEsol": 3.36, "LDA": 3.49}], "agreement": {"margin": 0.05, "all methods": {"on_each_member's_sign": {"agree": 3, "disagree": 0}, "on_each_pair's_order": {"agree": 3, "disagree": 0}}, "r²SCAN against r²SCAN+rVV10": {"on_each_member's_sign": {"agree": 3, "disagree": 0}, "on_each_pair's_order": {"agree": 3, "disagree": 0}, "mean_difference": -0.41, "mean_absolute_difference_as_percent_of_the_mean_size": 9.6, "mean_absolute_difference_in_changes_between_members_as_percent_of_their_mean_size": 42.2}, "PBEsol against r²SCAN+rVV10": {"on_each_member's_sign": {"agree": 3, "disagree": 0}, "on_each_pair's_order": {"agree": 3, "disagree": 0}, "mean_difference": -0.103, "mean_absolute_difference_as_percent_of_the_mean_size": 2.4, "mean_absolute_difference_in_changes_between_members_as_percent_of_their_mean_size": 7.1}, "LDA against r²SCAN+rVV10": {"on_each_member's_sign": {"agree": 3, "disagree": 0}, "on_each_pair's_order": {"agree": 3, "disagree": 0}, "mean_difference": -0.153, "mean_absolute_difference_as_percent_of_the_mean_size": 5.1, "mean_absolute_difference_in_changes_between_members_as_percent_of_their_mean_size": 26.0}}}, {"quantity": "the wurtzite phase's thickness coupling kt², in %", "methods_and_checks": ["DFT, for one domain at 0 K, from structures that the learned potential PET-MAD proposed. Each functional has its own relaxations. This quantity wasn't checked against measurements in ZnO."], "members": [{"member": "n = 0 (Zn48O48)", "r²SCAN+rVV10": 6.7, "r²SCAN": 6.1, "PBEsol": 5.4, "LDA": 6.0}, {"member": "n = 4 (Zn44Be4O48)", "r²SCAN+rVV10": 6.0, "r²SCAN": 5.4, "PBEsol": 5.0, "LDA": 5.5}, {"member": "n = 12 (Zn36Be12O48)", "r²SCAN+rVV10": 3.5, "r²SCAN": 1.8, "PBEsol": 3.1, "LDA": 4.0}], "agreement": {"margin": 0.15, "all methods": {"on_each_member's_sign": {"agree": 3, "disagree": 0}, "on_each_pair's_order": {"agree": 3, "disagree": 0}}, "r²SCAN against r²SCAN+rVV10": {"on_each_member's_sign": {"agree": 3, "disagree": 0}, "on_each_pair's_order": {"agree": 3, "disagree": 0}, "mean_difference": -0.967, "mean_absolute_difference_as_percent_of_the_mean_size": 17.9, "mean_absolute_difference_in_changes_between_members_as_percent_of_their_mean_size": 34.4}, "PBEsol against r²SCAN+rVV10": {"on_each_member's_sign": {"agree": 3, "disagree": 0}, "on_each_pair's_order": {"agree": 3, "disagree": 0}, "mean_difference": -0.9, "mean_absolute_difference_as_percent_of_the_mean_size": 16.7, "mean_absolute_difference_in_changes_between_members_as_percent_of_their_mean_size": 28.1}, "LDA against r²SCAN+rVV10": {"on_each_member's_sign": {"agree": 3, "disagree": 0}, "on_each_pair's_order": {"agree": 3, "disagree": 0}, "mean_difference": -0.233, "mean_absolute_difference_as_percent_of_the_mean_size": 10.5, "mean_absolute_difference_in_changes_between_members_as_percent_of_their_mean_size": 37.5}}}, {"quantity": "the wurtzite phase's C33, in GPa", "methods_and_checks": ["DFT, for one domain at 0 K, from structures that the learned potential PET-MAD proposed. Each functional has its own relaxations. Against measurements, the stiffness of stress-free cells in r²SCAN+rVV10 had errors of −19 to +14% (5 values) in ZnO and its alloys."], "members": [{"member": "n = 0 (Zn48O48)", "r²SCAN+rVV10": 244.0, "r²SCAN": 242.0, "PBEsol": 236.0, "LDA": 261.0}, {"member": "n = 4 (Zn44Be4O48)", "r²SCAN+rVV10": 255.0, "r²SCAN": 252.0, "PBEsol": 246.0, "LDA": 270.0}, {"member": "n = 12 (Zn36Be12O48)", "r²SCAN+rVV10": 266.0, "r²SCAN": 254.0, "PBEsol": 259.0, "LDA": 285.0}], "agreement": {"margin": 1.5, "all methods": {"on_each_member's_sign": {"agree": 3, "disagree": 0}, "on_each_pair's_order": {"agree": 3, "disagree": 0}}, "r²SCAN against r²SCAN+rVV10": {"on_each_member's_sign": {"agree": 3, "disagree": 0}, "on_each_pair's_order": {"agree": 3, "disagree": 0}, "mean_difference": -5.67, "mean_absolute_difference_as_percent_of_the_mean_size": 2.2, "mean_absolute_difference_in_changes_between_members_as_percent_of_their_mean_size": 45.5}, "PBEsol against r²SCAN+rVV10": {"on_each_member's_sign": {"agree": 3, "disagree": 0}, "on_each_pair's_order": {"agree": 3, "disagree": 0}, "mean_difference": -8.0, "mean_absolute_difference_as_percent_of_the_mean_size": 3.1, "mean_absolute_difference_in_changes_between_members_as_percent_of_their_mean_size": 9.1}, "LDA against r²SCAN+rVV10": {"on_each_member's_sign": {"agree": 3, "disagree": 0}, "on_each_pair's_order": {"agree": 3, "disagree": 0}, "mean_difference": 17.0, "mean_absolute_difference_as_percent_of_the_mean_size": 6.7, "mean_absolute_difference_in_changes_between_members_as_percent_of_their_mean_size": 18.2}}}]}